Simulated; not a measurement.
{"formula": "GaSb", "space_group": "P6_3mc", "property": "Seebeck coefficient against doping and temperature", "of": {"carriers": "electrons"}, "method": {"name": "Boltzmann equation at a constant relaxation time, on HSE06's bands with spin–orbit coupling, as our own script fitted them to its levels and r²SCAN's", "program": "The DFT code and BoltzTraP2 26.3.1", "known_error": "In our tests on 16 doped crystals with gaps under 1 eV in r²SCAN, it missed 66 measured coefficients by 20 μV/K in the median, and nine in ten by under 70."}, "notes": ["Each mass is that of one parabolic band with as many electrons and the same conductivity or Seebeck coefficient. Those are of the electrons alone, and count the undoped crystal's own among them.", "The values without an axis are for grains of all orientations side by side.", "While one sign of carrier conducts, the coefficient depends on how the relaxation time changes with energy, and not on its length. The second set of values has scattering in proportion to the density of states, which in doped crystals missed measurements by more, nearly always falling short, and sometimes had the wrong sign.", "Doping only moves the Fermi level in the static crystal's bands, which is crude at 10²¹ per cm³. Phonon drag and polarons are left out, and whether the crystal can be so doped or so heated isn't calculated.", "The remaining notes are on the crystal's structure and ground state.", "The ground state's two gaps alone don't show whether spin–orbit coupling has inverted the bands.", "With spin–orbit coupling a gap in r²SCAN+rVV10 is usually too narrow, unless the bands are inverted, so it needn't be nearer the real one than the gap without."], "caution": "Some of these results are doubtful; see the notes after them.", "structure": {"cell": {"a": 4.301, "c": 7.094}, "sites": [["Ga", "2b", "1/3", "2/3", 0], ["Sb", "2b", "1/3", "2/3", 0.3737]], "relaxed_in": "r²SCAN+rVV10", "starting_structure": "a calculated one from the Materials Project"}, "values": {"net_doping_per_cm3": [1e+18, 1e+19, 1e+20, 1e+21], "seebeck_coefficient_microvolt_per_K": {"300 K": [-290, -113, -76, null], "600 K": [-392, -213, -142, null], "900 K": [-358, -324, -207, -114]}, "seebeck_coefficient_with_scattering_by_density_of_states_microvolt_per_K": {"300 K": [-255, -78, 42, null], "600 K": [-325, -138, 6, null], "900 K": [-291, -193, -35, -4]}, "seebeck_coefficient_by_axis_microvolt_per_K": {"a": {"300 K": [-290, -112, -58, null], "600 K": [-384, -202, -121, null], "900 K": [-356, -303, -189, -122]}, "c": {"300 K": [-300, -141, null, null], "600 K": [-501, -339, -227, null], "900 K": [-370, -447, -270, -96]}}, "conductivity_over_relaxation_time_1e18_per_ohm_m_s": {"300 K": [0.21, 2.2, 17, null], "600 K": [0.21, 2.0, 16, null], "900 K": [0.29, 1.7, 14, 100]}, "conductivity_over_relaxation_time_by_axis_1e18_per_ohm_m_s": {"a": {"300 K": [0.31, 3.1, 21, null], "600 K": [0.29, 2.8, 19, null], "900 K": [0.37, 2.2, 17, 110]}, "c": {"300 K": [0.029, 0.32, null, null], "600 K": [0.042, 0.48, 9.7, null], "900 K": [0.12, 0.73, 9.5, 88]}}, "undoped_seebeck_coefficient_microvolt_per_K": {"300 K": -230, "600 K": -238, "900 K": -214}, "undoped_seebeck_coefficient_with_scattering_by_density_of_states_microvolt_per_K": {"300 K": -211, "600 K": -299, "900 K": -229}, "undoped_seebeck_coefficient_by_axis_microvolt_per_K": {"a": {"300 K": -272, "600 K": -274, "900 K": -234}, "c": {"300 K": 288, "600 K": null, "900 K": null}}, "undoped_conductivity_over_relaxation_time_1e18_per_ohm_m_s": {"300 K": 5.2e-05, "600 K": 0.02, "900 K": 0.2}, "undoped_conductivity_over_relaxation_time_by_axis_1e18_per_ohm_m_s": {"a": {"300 K": 7.2e-05, "600 K": 0.026, "900 K": 0.25}, "c": {"300 K": 1.2e-05, "600 K": 0.0062, "900 K": 0.098}}, "undoped_carriers_of_each_sign_per_cm3": {"300 K": 150000000000000.0, "600 K": 6.7e+16, "900 K": 8e+17}, "fermi_level_above_the_conduction_band_bottom_eV": {"300 K": [-0.02, 0.07, 0.3, null], "600 K": [-0.1, 0.04, 0.25, null], "900 K": [-0.19, -0.03, 0.19, 0.48]}, "conductivity_mass_in_electron_masses": {"300 K": [0.13, 0.13, 0.16, null], "600 K": [0.14, 0.14, 0.18, null], "900 K": [0.16, 0.16, 0.2, 0.28]}, "seebeck_mass_in_electron_masses": {"300 K": [0.2, 0.19, 0.57, null], "600 K": [0.23, 0.25, 0.61, null], "900 K": [0.39, 0.42, 0.73, 1.4]}, "highest_power_factor_over_relaxation_time_1e10_W_per_m_K2_s": {"300 K": 20, "600 K": 69, "900 K": 130}, "doping_at_that_power_factor_per_cm3": {"300 K": 3e+20, "600 K": 1e+21, "900 K": 1e+21}, "seebeck_coefficient_at_that_power_factor_microvolt_per_K": {"300 K": -67, "600 K": -81, "900 K": -114}, "with_a_coefficient_of_at_least_100_microvolt_per_K": {"highest_power_factor_over_relaxation_time_1e10_W_per_m_K2_s": {"300 K": 2.8, "600 K": 67}, "doping_at_that_power_factor_per_cm3": {"300 K": 7e+18, "600 K": 5e+20}, "seebeck_coefficient_at_that_power_factor_microvolt_per_K": {"300 K": -138, "600 K": -101}}, "gap_of_these_bands_eV": 0.5}, "ground_state": {"method": "r²SCAN+rVV10", "program": "dft", "energy_above_hull_meV_per_atom": 12, "magnetic_order": "none"}, "notes_on_the_results": {"notes": ["The bands are r²SCAN's, corrected by a fit to HSE06's own levels at 48 k-points. Near the edges the fit misses a point that is left out of it by about 5 meV, on average.", "The bands have a gap of 0.50 eV, against a gap of 0.22 eV in r²SCAN with spin–orbit coupling.", "Within 0.3 eV of their bottom, the conduction bands have minima at Γ (one valley) and at Γ (one valley, 0.12 eV higher).", "The sums count the calculated bands' states within 1.2 eV of the band edges, with BoltzTraP2's limit on the Fermi function's argument (fd._FD_XMAX) set to 60. For the second set, our script finds the mean squared velocity at each energy in bins of 0.005 meV, on up to eight randomly shifted k-meshes.", "BoltzTraP2 interpolated the bands from 144 k-points that symmetry leaves distinct, and misses further points near the edges by about 2 meV. As a check, the sums were repeated with those further points in the interpolation, with other random shifts. That changes the given tables of Seebeck coefficients and conductivities by 10% or less, with a coefficient's size taken as at least 86 μV/K and at most 500. Any that it changes by over 10%, or doesn't give, is null, as is an axis's coefficient wherever its conductivity is. So is any mass or power factor that rests on one, or itself changes by over 10%, or whose best doping isn't settled.", "The undoped crystal's own electrons and holes change the coefficient by 10 μV/K or more up to 10¹⁸ per cm³ at 900 K, and the second set's often at heavier doping and lower temperature too. Those values hang on the gap, and on giving electrons and holes the same relaxation time.", "The undoped values hang on the gap, and the coefficient above all on the assumption that electrons and holes have the same relaxation time. At 300 and 600 K they hold only for a perfect crystal, since a real one's defects can outnumber so few carriers.", "A Seebeck coefficient is also null where the Fermi level would lie over 0.5 eV beyond the gap, which wasn't calculated.", "The highest power factor is sought among the dopings of 10¹⁷ to 10²¹ per cm³ that give the coefficient the carriers' own sign, and leave the Fermi level within 0.5 eV of the gap. At 600 and 900 K it is still rising at one of those limits. At 300 and 600 K its coefficient is under 100 μV/K in size, so the carriers' own conduction of heat would leave a poor thermoelectric.", "The remaining notes are on the crystal's structure and ground state.", "The crystal lies 12 meV per atom above another structure of this formula, one from the Materials Project in space group F-43m.", "In r²SCAN+rVV10, a gap as narrow as this crystal's is often half the real one, or less."]}, "run_times": {"this_property": ["r²SCAN single point, 2 runs (4 atoms): 6 s (108 k-points) and 9 s (486 k-points) on 4 vCPUs.", "r²SCAN single point with band energies, 2 runs (4 atoms, 245 k-points): 7 s (bands at 15 k-points) and 12 s (bands at 112 k-points) on 4 vCPUs (Intel Xeon).", "r²SCAN+SOC single point with band energies, 4 runs (4 atoms, 196 k-points): from 13 s (bands at 10 k-points) to 22 s (bands at 48 k-points) on 4 vCPUs (AMD EPYC), summing to 65 s.", "r²SCAN+SOC single point with band energies (4 atoms, 196 k-points, bands at 94 k-points): 10 s on 16 vCPUs (AMD EPYC).", "Gaussian-process model of a hybrid's correction to the bands, 3 runs: 1 s each on 4 vCPUs (AMD EPYC), summing to 3 s.", "HSE06+SOC single point with band energies, 2 runs (4 atoms, 75 k-points, light settings): 86 s (bands at 17 k-points) and 92 s (bands at 21 k-points) on 16 vCPUs (AMD EPYC).", "BoltzTraP2, band interpolation and Boltzmann transport, 2 runs (4 atoms, 10 bands): 49 s (144 irreducible k-points) and 51 s (172 irreducible k-points) on 4 vCPUs (AMD EPYC).", "BoltzTraP2, band interpolation and search for valleys (4 atoms, 10 bands, 144 irreducible k-points): 17 s on 4 vCPUs (AMD EPYC).", "Together these used 65 vCPU-minutes."]}}